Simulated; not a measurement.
{"formula": "YbZn", "space_group": "Pm-3m", "property": "Bader charges", "method": {"name": "r²SCAN, with Bader's analysis of the density", "program": "our DFT code", "known_error": "In our tests on over 100 crystals, our DFT code's and VASP's mean charges of an element differed by 0.01 e in the median, and by about 0.3 e at most, in perchlorates, where our DFT code's match a calculation with all the electrons."}, "notes": ["A Bader charge is not an oxidation state: in a salt it's usually smaller, and in an alloy it also counts how the atoms share the space.", "Our own script averages the atoms' charges, and gives any maximum of the density on a bond between two like atoms of a non-metal or metalloid to those atoms.", "Electrons between the atoms, as in an electride, count as an atom's unless the density has a maximum there.", "The values leave out spin–orbit coupling.", "The remaining notes are on the crystal's structure and ground state.", "r²SCAN binds trivalent Yb too weakly, by about 0.6 eV for each Yb atom beyond its usual error, and divalent YbCl₂ by 0.4, in our tests against measurement. It also puts Yb's filled 4f levels too high, which narrows the gap of a compound of divalent Yb or closes it."], "caution": "The crystal's structure or ground state is in some doubt; see the notes after the results.", "structure": {"cell": {"a": 3.545}, "sites": [["Yb", "1a", 0, 0, 0], ["Zn", "1b", 0.5, 0.5, 0.5]], "relaxed_in": "r²SCAN", "starting_structure": "a measured one from the Crystallography Open Database"}, "values": {"mean_charges_e": {"Yb": 1.19, "Zn": -1.19}, "mean_basin_volumes_Å3": {"Yb": 18.1, "Zn": 26.4}}, "ground_state": {"method": "r²SCAN", "program": "our DFT code", "energy_above_hull_meV_per_atom": 0, "magnetic_order": "none"}, "notes_on_the_results": {"notes": ["The remaining notes are on the crystal's structure and ground state.", "Its volume ends 7% smaller than in the measured structure from which it began, which is beyond the usual error.", "Learned potentials relaxed some other structures of this formula and put them higher, and DFT didn't calculate them, so one may still be lower.", "Spin–orbit coupling takes the ground state's density of states at the Fermi level from 0.87 to 1.59 per eV per atom. So large a change may come from a sharp peak, and is then unreliable."]}, "run_times": {"this_property": ["Our DFT code, r²SCAN single point with Bader charges (2 atoms, 4,394 k-points): 8 s on 4 vCPUs (AMD EPYC)."]}}